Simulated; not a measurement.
{"formula": "CoFeF5", "space_group": "Immm", "property": "surface energy and band edges", "of": {"face": "(0 0 1)", "termination": "half a plane of F, with CoFeF3 at 1.92 Å beneath it as cut"}, "method": {"name": "r²SCAN+U (U = 2.3 eV on Co and 2.5 eV on Fe) on a slab", "program": "dft"}, "notes": ["The cut leaves half of one plane on each side, and a face that ends in a whole plane can have very different values.", "The cut breaks 4.2 Co–F (1.92 Å) and 4.2 Fe–F (1.92 Å) bonds per nm², for the two new faces together.", "In the slab's middle, the orbitals that have a U started from the crystal's own filling. Near its faces they went on from a thinner slab's, which had started from that too. The free atoms were slightly shaken. The outer ions' other fillings weren't searched, and one may lie lower.", "The slab is bare and stoichiometric. A learned potential (PET-OMat) chose its cut and starting positions, from which r²SCAN+U relaxed it, with its middle held.", "The remaining notes are on the crystal's structure and ground state.", "In our tests on five chlorides and bromides, the gap in r²SCAN with a U was up to 1.5 eV too narrow. We have tested no fluoride, whose gap may be several eV too narrow.", "r²SCAN+U can choose the wrong magnetic order, or give one to a crystal that really has none."], "caution": "Some of these results are doubtful; see the notes after them.", "structure": {"cell": {"a": 3.742, "b": 6.35, "c": 7.683}, "sites": [["Co", "2a", 0, 0, 0], ["Fe", "2c", 0.5, 0.5, 0], ["F", "2d", 0.5, 0, 0.5], ["F", "4h", 0, 0.3074, 0.5], ["F", "4i", 0, 0, 0.2495]], "relaxed_in": "r²SCAN+U (U = 2.3 eV on Co and 2.5 eV on Fe)", "starting_structure": "a calculated one from the Alexandria database", "slab": {"atoms": 70, "thickness_A": 19.2, "surface_cell": {"a": 7.28, "b": 7.48, "gamma": 60.7}}}, "values": {"surface_energy_J_per_m2": null, "ionisation_energy_eV": null, "electron_affinity_eV": null}, "ground_state": {"method": "r²SCAN+U", "program": "dft", "energy_above_hull_meV_per_atom": 76, "magnetic_order": "antiferromagnetic"}, "notes_on_the_results": {"notes": ["The slab, or the cell that it's set against, may not have kept the crystal's state of spins and orbitals. More than 3.5 Å below the face, neighbouring atoms move 0.6 Å against each other as the slab relaxes, so it may no longer be a piece of this crystal. So its figures are unreliable, and none is given as a value.", "The remaining notes are on the crystal's structure and ground state.", "In its magnetic order, a distortion strains the crystal by up to 1.5% and shifts atoms by up to 0.06 Å, which is averaged out in the structure that is given."], "on_the_method": {"known_error": "None applies, since it gives no value."}}, "run_times": {"this_property": ["The learned potential PET-OMat, first guess at the structure, which DFT may not use (14 atoms): 11 s on 4 vCPUs (Intel Xeon).", "The learned potential PET-OMat, screening and relaxations of candidate slabs, 5 runs: from 12 s (at most 96 atoms) to 8.7 min (at most 96 atoms, 12 faces) on 16 vCPUs, summing to 17 min.", "r²SCAN+U single point, 8 runs (spin-polarised): from 13 s (14 atoms, 72 k-points) to 33 min (112 atoms, 30 k-points, cell with vacuum) on 16 vCPUs, summing to 69 min.", "r²SCAN+U single point, 2 runs (14 atoms, spin-polarised): 30 s (66 k-points) and 30 s (63 k-points) on 4 vCPUs.", "r²SCAN+U single point, 2 runs (168 atoms, 30 k-points, spin-polarised, cell with vacuum): 39 min to 3.4 h each on 32 vCPUs (Intel Xeon).", "r²SCAN+U single point, unfinished (112 atoms, 48 k-points, spin-polarised, cell with vacuum): 73 min on 32 vCPUs (Intel Xeon).", "r²SCAN+U relaxation in a fixed cell, 7 runs (spin-polarised): from 26 s (14 atoms, 72 k-points, 7 steps) to 43 min (112 atoms, 4 k-points, cell with vacuum, 20 steps) on 16 vCPUs, summing to 99 min.", "r²SCAN+U relaxation in a fixed cell (168 atoms, 12 k-points, spin-polarised, cell with vacuum, 10 steps): 76 min on 32 vCPUs (Intel Xeon).", "r²SCAN+U single point with band energies (70 atoms, 9 k-points, bands at 20 k-points, spin-polarised, cell with vacuum): 4.4 min on 16 vCPUs (Intel Xeon).", "r²SCAN+U single point with band energies (168 atoms, 30 k-points, bands at 14 k-points, spin-polarised, cell with vacuum): 49 min on 32 vCPUs (Intel Xeon).", "r²SCAN+U single point with band energies (14 atoms, 45 k-points, bands at 1 k-point, spin-polarised): 12 s on 4 vCPUs (Intel Xeon).", "r²SCAN+U single point, with its SCF unconverged, 2 runs (168 atoms, 4 k-points, spin-polarised, cell with vacuum): 59 min to 1.8 h each on 32 vCPUs (Intel Xeon).", "r²SCAN+U single point, out of memory (168 atoms, 4 k-points, spin-polarised, cell with vacuum): 27 s on 32 vCPUs (Intel Xeon).", "HSE06 single point with band energies (14 atoms, 45 k-points, bands at 4 k-points, spin-polarised): 29 s on 16 vCPUs (AMD EPYC).", "HSE06 single point, with its SCF unconverged (112 atoms, 4 k-points, spin-polarised, cell with vacuum): 2.2 h on 32 vCPUs (Intel Xeon).", "HSE06 single point, out of memory (112 atoms, 4 k-points, spin-polarised, cell with vacuum): 2.7 min on 16 vCPUs (Intel Xeon).", "Together these used 443 vCPU-hours.", "These runs were for 4 cuts of its faces together."]}}